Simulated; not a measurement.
{"series": "A metal's adatom takes a ligand from the terrace and desorbs (the metal and its face: Ta on Ta(110); the atoms of that element that it already has: 0; its other ligands, which are O atoms: 1; the atoms of that element on the cell's terrace: 4)", "what_changes": "the element that it takes", "about": "These values are gathered from the members' own records, and the series may have further members that aren't given here. A pair of members is compared in the methods that have both. The methods disagree on it if two put it in opposite orders, each by more than any stated margin, and it's otherwise too close to tell if one is within that margin. Signs are counted likewise. A percentage is null where the mean size is within the margin. Agreement between methods doesn't show that they're right.", "quantities": [{"quantity": "the barrier to the ligand's uptake, from the lowest earlier minimum, in eV", "methods_and_checks": ["Plane-wave PAW DFT on slabs in the DFT code, with no zero-point terms. A learned potential proposed the structures, r²SCAN+rVV10 converged them, and any other method is a single point on those. This sort of step hasn't been checked against measurements. In a related check of 14 measured bonds of H, O, Cl and I atoms to metals, r²SCAN+rVV10 overbound by a mean 12% (28% in the four with a halogen), where RPBE erred by 5%. RPBE has no dispersion term, so can put a state that dispersion binds, as it does a large adsorbed molecule, far too high. The methods' agreement is therefore also counted without it. Each member's path starts from just one arrangement. So a difference of several tenths of an eV, or as much as a barrier itself, may only reflect the side from which the ligand comes, or a missed path."], "members": [{"member": "F", "note": "Its own record lists a doubt. It counts from a form of the surface 0.28 eV below the prepared one. Its path ends 0.53 eV above the lowest adsorbed product found.", "r²SCAN+rVV10": 0.64, "rev-vdW-DF2": 0.5, "RPBE": 0.56}, {"member": "Cl", "note": "Its own record lists a doubt. It counts from a form of the surface 0.17 eV below the prepared one. Its path ends 0.19 eV above the lowest adsorbed product found.", "r²SCAN+rVV10": 0.5, "rev-vdW-DF2": 0.39, "RPBE": 0.43}], "agreement": {"margin": 0.03, "all methods but RPBE": {"on_each_member's_sign": {"agree": 2, "disagree": 0}, "on_each_pair's_order": {"agree": 1, "disagree": 0}}, "all methods": {"on_each_member's_sign": {"agree": 2, "disagree": 0}, "on_each_pair's_order": {"agree": 1, "disagree": 0}}, "rev-vdW-DF2 against r²SCAN+rVV10": {"on_each_member's_sign": {"agree": 2, "disagree": 0}, "on_each_pair's_order": {"agree": 1, "disagree": 0}, "mean_difference": -0.125, "mean_absolute_difference_as_percent_of_the_mean_size": 21.9, "mean_absolute_difference_in_changes_between_members_as_percent_of_their_mean_size": 21.4}, "RPBE against r²SCAN+rVV10": {"on_each_member's_sign": {"agree": 2, "disagree": 0}, "on_each_pair's_order": {"agree": 1, "disagree": 0}, "mean_difference": -0.075, "mean_absolute_difference_as_percent_of_the_mean_size": 13.2, "mean_absolute_difference_in_changes_between_members_as_percent_of_their_mean_size": 7.1}}}, {"quantity": "the reaction energy of the ligand's uptake, to the lowest adsorbed product found, in eV", "methods_and_checks": ["Plane-wave PAW DFT on slabs in the DFT code, with no zero-point terms. A learned potential proposed the structures, r²SCAN+rVV10 converged them, and any other method is a single point on those. This sort of step hasn't been checked against measurements. In a related check of 14 measured bonds of H, O, Cl and I atoms to metals, r²SCAN+rVV10 overbound by a mean 12% (28% in the four with a halogen), where RPBE erred by 5%. RPBE has no dispersion term, so can put a state that dispersion binds, as it does a large adsorbed molecule, far too high. The methods' agreement is therefore also counted without it."], "members": [{"member": "F", "note": "Its own record lists a doubt. It counts from a form of the surface 0.28 eV below the prepared one.", "r²SCAN+rVV10": -0.39, "rev-vdW-DF2": -0.54, "RPBE": -0.84}, {"member": "Cl", "note": "Its own record lists a doubt. It counts from a form of the surface 0.17 eV below the prepared one.", "r²SCAN+rVV10": 0.07, "rev-vdW-DF2": -0.02, "RPBE": -0.14}], "agreement": {"margin": 0.03, "all methods but RPBE": {"on_each_member's_sign": {"agree": 1, "disagree": 0, "too_close_to_tell": 1}, "on_each_pair's_order": {"agree": 1, "disagree": 0}}, "all methods": {"on_each_member's_sign": {"agree": 1, "disagree": 1}, "on_each_pair's_order": {"agree": 1, "disagree": 0}}, "rev-vdW-DF2 against r²SCAN+rVV10": {"on_each_member's_sign": {"agree": 1, "disagree": 0, "too_close_to_tell": 1}, "on_each_pair's_order": {"agree": 1, "disagree": 0}, "mean_difference": -0.12, "mean_absolute_difference_as_percent_of_the_mean_size": 52.2, "mean_absolute_difference_in_changes_between_members_as_percent_of_their_mean_size": 13.0}, "RPBE against r²SCAN+rVV10": {"on_each_member's_sign": {"agree": 1, "disagree": 1}, "on_each_pair's_order": {"agree": 1, "disagree": 0}, "mean_difference": -0.33, "mean_absolute_difference_as_percent_of_the_mean_size": 143.5, "mean_absolute_difference_in_changes_between_members_as_percent_of_their_mean_size": 52.2}}}, {"quantity": "the desorption energy of the lowest adsorbed product found, in eV", "methods_and_checks": ["Plane-wave PAW DFT on slabs in the DFT code, with no zero-point terms. A learned potential proposed the structures, r²SCAN+rVV10 converged them, and any other method is a single point on those. This sort of step hasn't been checked against measurements. In a related check of 14 measured bonds of H, O, Cl and I atoms to metals, r²SCAN+rVV10 overbound by a mean 12% (28% in the four with a halogen), where RPBE erred by 5%. RPBE has no dispersion term, so can put a state that dispersion binds, as it does a large adsorbed molecule, far too high. The methods' agreement is therefore also counted without it."], "members": [{"member": "F", "note": "Its own record lists a doubt.", "r²SCAN+rVV10": 6.25, "rev-vdW-DF2": 5.74, "RPBE": 4.92}, {"member": "Cl", "note": "Its own record lists a doubt.", "r²SCAN+rVV10": 6.21, "rev-vdW-DF2": 5.8, "RPBE": 4.52}], "agreement": {"margin": 0.03, "all methods but RPBE": {"on_each_member's_sign": {"agree": 2, "disagree": 0}, "on_each_pair's_order": {"agree": 0, "disagree": 1}}, "all methods": {"on_each_member's_sign": {"agree": 2, "disagree": 0}, "on_each_pair's_order": {"agree": 0, "disagree": 1}}, "rev-vdW-DF2 against r²SCAN+rVV10": {"on_each_member's_sign": {"agree": 2, "disagree": 0}, "on_each_pair's_order": {"agree": 0, "disagree": 1}, "mean_difference": -0.46, "mean_absolute_difference_as_percent_of_the_mean_size": 7.4, "mean_absolute_difference_in_changes_between_members_as_percent_of_their_mean_size": 250.0}, "RPBE against r²SCAN+rVV10": {"on_each_member's_sign": {"agree": 2, "disagree": 0}, "on_each_pair's_order": {"agree": 1, "disagree": 0}, "mean_difference": -1.51, "mean_absolute_difference_as_percent_of_the_mean_size": 24.2, "mean_absolute_difference_in_changes_between_members_as_percent_of_their_mean_size": 900.0}}}, {"quantity": "the reaction energy, to the product in the gas, in eV", "methods_and_checks": ["Plane-wave PAW DFT on slabs in the DFT code, with no zero-point terms. A learned potential proposed the structures, r²SCAN+rVV10 converged them, and any other method is a single point on those. This sort of step hasn't been checked against measurements. In a related check of 14 measured bonds of H, O, Cl and I atoms to metals, r²SCAN+rVV10 overbound by a mean 12% (28% in the four with a halogen), where RPBE erred by 5%. RPBE has no dispersion term, so can put a state that dispersion binds, as it does a large adsorbed molecule, far too high. The methods' agreement is therefore also counted without it."], "members": [{"member": "F", "note": "Its own record lists a doubt. It counts from a form of the surface 0.28 eV below the prepared one.", "r²SCAN+rVV10": 5.86, "rev-vdW-DF2": 5.2, "RPBE": 4.09}, {"member": "Cl", "note": "Its own record lists a doubt. It counts from a form of the surface 0.17 eV below the prepared one.", "r²SCAN+rVV10": 6.28, "rev-vdW-DF2": 5.78, "RPBE": 4.38}], "agreement": {"margin": 0.03, "all methods but RPBE": {"on_each_member's_sign": {"agree": 2, "disagree": 0}, "on_each_pair's_order": {"agree": 1, "disagree": 0}}, "all methods": {"on_each_member's_sign": {"agree": 2, "disagree": 0}, "on_each_pair's_order": {"agree": 1, "disagree": 0}}, "rev-vdW-DF2 against r²SCAN+rVV10": {"on_each_member's_sign": {"agree": 2, "disagree": 0}, "on_each_pair's_order": {"agree": 1, "disagree": 0}, "mean_difference": -0.58, "mean_absolute_difference_as_percent_of_the_mean_size": 9.6, "mean_absolute_difference_in_changes_between_members_as_percent_of_their_mean_size": 38.1}, "RPBE against r²SCAN+rVV10": {"on_each_member's_sign": {"agree": 2, "disagree": 0}, "on_each_pair's_order": {"agree": 1, "disagree": 0}, "mean_difference": -1.84, "mean_absolute_difference_as_percent_of_the_mean_size": 30.2, "mean_absolute_difference_in_changes_between_members_as_percent_of_their_mean_size": 31.0}}}]}